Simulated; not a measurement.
{"formula": "Li2MgSi", "space_group": "P-43m", "property": "point defect", "of": {"defect": "Al on Si's site"}, "method": {"name": "r²SCAN supercell at one k-point, searched from several starting structures in PBEsol, corrected for its size, and set against HSE06's band edges", "program": "VASP 6.6.1, with our DFT code for the band edges and the permittivity, and pydefect 0.10.1 for the correction", "known_error": "Twenty-four acceptors' levels were 0.26 eV from measured ones on average, and mostly too deep; formation energies were 0.5 eV off for Schottky and Frenkel pairs, nearly all in halides, and a like calculation of neutral oxygen vacancies was 0.8 eV off."}, "notes": ["Aligned by the mean electrostatic potential, HSE06's valence-band top lies 0.18 eV below r²SCAN's, and its conduction-band bottom 0.04 eV below r²SCAN's, whose gap is 0.36 eV with the supercell's settings. Unless it is said below, a deep level stays put while those edges move, so its depth changes by that edge's shift.", "Only the nearest neighbours are listed, so longer bonds may be left out.", "The remaining notes are on the crystal's structure and ground state.", "A real form can lie above another if it is made at high pressure or temperature. DFT can also misrank two forms, as r²SCAN puts rutile above anatase, and hcp Co above bcc."], "caution": "Some of these results are doubtful; see the notes after them.", "values": {"host_band_gap_eV": 0.49, "stable_charges": [0, -1], "transition_levels": [{"charges": "0/-1", "above_valence_band_eV": 0.01, "below_conduction_band_eV": 0.49, "kind": "shallow acceptor"}], "formation_energy_with_fermi_level_at_valence_band_top_eV": {"0": 0.75, "-1": 0.75}, "formation_energy_with_fermi_level_in_mid_gap_eV": 0.51, "growth_for_these_energies": {"favours_the_defect": "most", "chemical_potentials_from_elements_at_0_K_eV": {"Al": -0.27, "Si": -0.79}, "in_equilibrium_with": ["solid Li₃Al₂ from the Materials Project", "solid LiMg₂ from the Materials Project"]}}, "structure": {"cell": {"a": 6.348}, "sites": [["Li", "1a", 0, 0, 0], ["Li", "3d", 0.5, 0, 0], ["Li", "4e", 0.227, 0.227, 0.227], ["Mg", "1b", 0.5, 0.5, 0.5], ["Mg", "3c", 0, 0.5, 0.5], ["Si", "4e", 0.7526, 0.7526, 0.7526]], "relaxed_in": "r²SCAN", "starting_structure": "a calculated one from the Materials Project"}, "ground_state": {"method": "r²SCAN", "program": "our DFT code", "energy_above_hull_meV_per_atom": 7, "magnetic_order": "none"}, "notes_on_the_results": {"notes": ["Charges from +1 to −1 were calculated, in a supercell of 64 atoms whose images lie 11.0 Å apart. There, at one mean-value k-point, away from Γ, VASP relaxed nine defect structures with PBEsol, and then, with r²SCAN, the best at each charge that the defect held. A relaxation stops, often at its first step in the second functional, once it is predicted to gain under 4 meV more in the first or 8 meV in the second, and that gain is counted. One that runs out of steps may have up to 50 meV left. The size correction (after Kumagai and Oba) uses a static permittivity of 25, from our DFT code's perturbation theory with r²SCAN. That functional gives this crystal a direct gap of only 0.46 eV, so the permittivity is a rough one, from a coarse k-mesh that avoids the points of high symmetry.", "The level (0/−1) is shallow: no deeper state of its hole was found by a search that began in PBEsol, and a hydrogen-like model with a calculated band mass of 0.27 free-electron masses binds it by under 0.01 eV.", "At a charge of −1, it has 10 Li at 2.77 to 3.29 Å and 4 Mg at 2.79 Å, where Si had 10 Li at 2.72 to 3.34 Å and 4 Mg at 2.76 Å.", "With the Fermi level at the valence-band top, the formation energy is 1.31 eV at a charge of +1. By these runs that charge is never stable, and in a larger cell the defect may not keep it.", "The remaining notes are on the crystal's structure and ground state.", "The crystal lies 7 meV per atom above another structure of this formula, one from our own calculations in space group P6_3mc.", "In r²SCAN, a gap as narrow as this crystal's is often half the real one, or less."]}, "run_times": {"this_property": ["Our DFT code, r²SCAN single point (16 atoms, 54 k-points): 8 s on 4 vCPUs (AMD EPYC).", "Our DFT code, HSE06 single point with band energies (16 atoms, 54 k-points, bands at 2 k-points): 37 s on 16 vCPUs (AMD EPYC).", "Our DFT code, r²SCAN single point with band energies (16 atoms, 5×5×5 k-mesh, bands at 4 k-points): 8 s on 4 vCPUs (AMD EPYC).", "Our DFT code, r²SCAN DFPT permittivity and Born charges with their ground state (16 atoms, 32 k-points): 2.0 min on 4 vCPUs (AMD EPYC).", "Our DFT code, r²SCAN DFPT Γ-point phonons with their ground state (16 atoms, 32 k-points): 2.8 min on 16 vCPUs (AMD EPYC).", "pydefect, finite-size charge corrections, 9 runs: 1 to 3 s each on 4 vCPUs (AMD EPYC), summing to 21 s.", "Its runs, timed or not, include those on the perfect crystal, and any on an element, but not those behind its hull of competing phases."]}}